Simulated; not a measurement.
{"formula": "Cs2Cu3PaCl12", "space_group": "R-3m", "property": "magnetic ground state among collinear orders", "method": {"name": "r²SCAN+U+rVV10 (U = 3 eV on Cu)", "program": "dft", "known_error": "It can choose the wrong order, or give one to a crystal that really has none, and on three antiferromagnets of divalent Cu in our tests, r²SCAN with a U made the strongest coupling 1.3 to 1.9 times the measured one."}, "notes": ["The moments are spins alone, and a site's is that within a sphere whose radius is about 0.4 of its atom's shortest bond.", "A label such as Cl1 counts that element's sites, in the structure's order.", "The values with spin–orbit coupling rest on a further run, with no atom moved and the spins started along c. All the others leave it out.", "The polarisation is averaged over about 0.1 eV, and is negative since it favours the spin of the negative moments.", "Few compounds of Pa have been made, so a missing competing phase is likelier than usual."], "caution": "Some of these results are doubtful; see the notes after them.", "values": {"magnetic_order": "ferrimagnetic", "kind_of_order_is_decided_in_this_method": true, "net_moment_μB_per_formula_unit": 0.0, "site_moments_μB": {"Cu": [0.24, -0.45], "Cl1": [0.04, -0.03]}, "spin_polarisation_at_fermi_level_percent": -49, "whole_band_gap_of_the_insulating_spin_eV": 0.69, "with_spin_orbit": {"sizes_of_spin_moments_μB": {"Cu": {"from": 0.24, "to": 0.44}}}, "without_it_on_the_same_k_points": {"sizes_of_spin_moments_μB": {"Cu": {"from": 0.24, "to": 0.45}}}, "list_of_orders": [{"order": "the ground state's order (spins opposed in 2/3 of the Cu–Cu pairs at 4.30 Å, 2/3 at 7.45 Å and 2/3 at 9.02 Å)", "energy_meV_per_magnetic_atom": -40}, {"order": "spins opposed in 2/3 of the Cu–Cu pairs at 4.30 Å, 1/3 at 7.45 Å and 1/3 at 9.02 Å", "energy_meV_per_magnetic_atom": -33}, {"order": "parallel spins (0.2 μB on Cu)", "energy_meV_per_magnetic_atom": 0}, {"order": "spins opposed in none of the Cu–Cu pairs at 4.30 Å, none at 7.45 Å and all at 9.02 Å", "energy_meV_per_magnetic_atom": 0.0}]}, "structure": {"cell": {"a": 8.611, "c": 25.989}, "sites": [["Cs", "6c", 0, 0, 0.4173], ["Cu", "9d", 0.5, 0, 0.5], ["Pa", "3a", 0, 0, 0], ["Cl", "18h", 0.1311, 0.8689, 0.1786], ["Cl", "18h", 0.1429, 0.8571, 0.9457]], "relaxed_in": "r²SCAN+U+rVV10 (U = 3 eV on Cu)", "starting_structure": "a calculated one from the Alexandria database"}, "ground_state": {"method": "r²SCAN+U+rVV10", "program": "dft", "energy_above_hull_meV_per_atom": 78}, "notes_on_the_results": {"notes": ["By their coarse meshes of k-points, the list's energies can be several meV off.", "Spins are opposed in 2/3 of the Cu–Cu pairs at 4.31 Å. The pairs that Cl bridges at over 140° are Cu–Cl–Cu at 4.31 Å (140°), 2/3 opposed.", "This is the lowest state found from nine collinear starts. The list's distances and energies, per Cu, are from rougher runs with fewer k-points, on the structure relaxed from parallel spins. With the two compared states relaxed and with the full k-points, this state lies 52 meV per Cu below parallel spins. The list leaves out the state without moments, which lies at +7.1.", "In its magnetic order, a distortion strains the crystal by up to 0.4% and shifts atoms by up to 0.05 Å, which is averaged out in the structure that is given. Before that averaging, 2/3 of Cu has 6 Cl (2 at 2.28, 2 at 2.32 and 2 at 2.93 Å) and 1/3 has 6 Cl (4 at 2.27 and 2 at 2.97 Å).", "The electrons with a U may settle in several states, and this is the lowest that a search found in this cell.", "It is a half-metal, with its gap in the spin of the positive moments. The polarisation's average reaches an edge of that gap, so the polarisation isn't a half-metal's 100% in the other spin, and the crystal may only be near one.", "The crystal comes out as a metal with its U, which suits insulators: a U favours moments, and an order of charges or orbitals that would open a gap can be missed.", "Spin–orbit coupling takes the ground state's density of states at the Fermi level from 0.09 to 0.18 per eV per atom."]}}